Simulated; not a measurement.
{"formula": "Ti3IrSe8", "space_group": "R-3m", "property": "Bader charges", "method": {"name": "r²SCAN+rVV10, with Bader's analysis of the density", "program": "our DFT code", "known_error": "In our tests on over 100 crystals, our DFT code's and VASP's mean charges of an element differed by 0.01 e in the median, and by about 0.3 e at most, in perchlorates, where our DFT code's match a calculation with all the electrons."}, "notes": ["Sites are numbered by element in the order of the structure's list, and are given only where an element's atoms differ by 0.05 e or more.", "A Bader charge is not an oxidation state: in a salt it's usually smaller, and in an alloy it also counts how the atoms share the space.", "Our own script averages the atoms' charges, and gives any maximum of the density on a bond between two like atoms of a non-metal or metalloid to those atoms.", "Electrons between the atoms, as in an electride, count as an atom's unless the density has a maximum there.", "The values leave out spin–orbit coupling."], "structure": {"cell": {"a": 6.932, "c": 19.068}, "sites": [["Ti", "9d", 0.5, 0, 0.5], ["Ir", "3b", 0, 0, 0.5], ["Se", "6c", 0, 0, 0.2486], ["Se", "18h", 0.165, 0.835, 0.5817]], "relaxed_in": "r²SCAN+rVV10", "starting_structure": "a calculated one from the Alexandria database"}, "values": {"mean_charges_e": {"Ti": 1.69, "Ir": 0.23, "Se": -0.66}, "charges_of_unlike_sites_e": {"Se1": -0.81, "Se2": -0.61}, "mean_basin_volumes_Å3": {"Ti": 9.4, "Ir": 17.0, "Se": 27.4}}, "ground_state": {"method": "r²SCAN+rVV10", "program": "our DFT code", "energy_above_hull_meV_per_atom": 59, "magnetic_order": "none"}, "run_times": {"this_property": ["Our DFT code, r²SCAN+rVV10 single point with Bader charges (12 atoms, 7×7×7 k-mesh): 13 s on 16 vCPUs (AMD EPYC)."]}}